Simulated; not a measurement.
{"formula": "Co5(P2O7)4", "space_group": "P-1", "property": "effective masses", "method": {"name": "r²SCAN+U without spin–orbit coupling or phonons, as the bare bands' conductivity masses, averaged over each edge's carriers at 300 K", "program": "The DFT code and BoltzTraP2 26.3.1"}, "notes": ["A carrier's mass is the harmonic mean over directions.", "The distance to the next band is the least at one k-point, among the states within 0.1 eV of the edge.", "The moments are held in their order, which a real crystal may have lost at 300 K. Another order, even of nearly the same energy, can halve or double a heavy mass.", "Values are capped at 50 mₑ. A heavier mass is only rough, and the interpolation's noise can make it far too light.", "These masses can depend strongly on the U, and with the same U two codes differed by a quarter in one of our tests. Real carriers in such a crystal may hop as small polarons, which are left out.", "The remaining notes are on the crystal's structure and ground state.", "In our tests on oxides, the gap in r²SCAN with a U missed measured ones by 0.5 eV on average, and was about as often too wide as too narrow.", "r²SCAN+U can choose the wrong magnetic order, or give one to a crystal that really has none."], "caution": "Some of these results are doubtful; see the notes after them.", "structure": {"cell": {"a": 7.488, "b": 7.659, "c": 10.105, "alpha": 70.15, "beta": 86.65, "gamma": 87.07}, "sites": [["Co", "1a", 0, 0, 0], ["Co", "2i", 0.2419, 0.387, 0.3848], ["Co", "2i", 0.2569, 0.3379, 0.9404], ["P", "2i", 0.0508, 0.2591, 0.6885], ["P", "2i", 0.1816, 0.0557, 0.2612], ["P", "2i", 0.3439, 0.7168, 0.9843], ["P", "2i", 0.3408, 0.6965, 0.6992], ["O", "2i", 0.0148, 0.9246, 0.3281], ["O", "2i", 0.1256, 0.1955, 0.8373], ["O", "2i", 0.1083, 0.6075, 0.3219], ["O", "2i", 0.1557, 0.2041, 0.3298], ["O", "2i", 0.1319, 0.1475, 0.1022], ["O", "2i", 0.1972, 0.8418, 1.0157], ["O", "2i", 0.1992, 0.3301, 0.5781], ["O", "2i", 0.2119, 0.5395, 0.7757], ["O", "2i", 0.2654, 0.8422, 0.5767], ["O", "2i", 0.2927, 0.5144, 0.0398], ["O", "2i", 0.354, 0.9499, 0.2767], ["O", "2i", 0.3817, 0.7829, 0.8198], ["O", "2i", 0.4794, 0.3925, 0.3313], ["O", "2i", 0.5134, 0.7537, 0.0478]], "relaxed_in": "r²SCAN+U (U = 2.3 eV on Co)", "starting_structure": "a calculated one from the Alexandria database"}, "values": {"electron_mass_mₑ": "over 50", "electron_masses_by_direction_mₑ": {"along [101]": 45, "at 9° from the normal to the ac plane": "over 50", "at 19° from [10−1]": "over 50"}, "electron_density_of_states_mass_mₑ": 13, "effective_density_of_conduction_states_at_300_K_per_cm3": 1.2e+21, "distance_to_the_next_conduction_band_of_its_spin_eV": 0.75, "hole_mass_mₑ": "over 50", "hole_masses_by_direction_mₑ": {"at 4° from [101]": "over 50", "at 5° from the normal to the ac plane": "over 50", "at 17° from [10−1]": "over 50"}, "hole_density_of_states_mass_mₑ": 15, "effective_density_of_valence_states_at_300_K_per_cm3": 1.4e+21, "distance_to_the_next_valence_band_of_its_spin_eV": 0.13}, "ground_state": {"method": "r²SCAN+U", "program": "dft", "energy_above_hull_meV_per_atom": 128, "magnetic_order": "antiferromagnetic", "kind_of_order_is_decided_in_this_method": false}, "notes_on_the_results": {"notes": ["Electrons: 44.8 mₑ along [101], 880 at 9° from the normal to the ac plane and 6400 at 19° from [10−1], with a harmonic mean of 130. Their density-of-states mass, with all bands and valleys, is 13.4 mₑ. At the edge's own wavevector, the next band of its spin lies 0.78 eV higher. Among the states within 0.1 eV of the edge, that vertical distance falls to about 0.75 eV.", "Holes: 120 mₑ at 4° from [101], 350 at 5° from the normal to the ac plane and 1400 at 17° from [10−1], with a harmonic mean of 250. Their density-of-states mass, with all bands and valleys, is 14.7 mₑ. At the edge's own wavevector, the next band of its spin lies 0.13 eV lower. Among the states within 0.1 eV of the edge, that vertical distance is no smaller.", "The gap of these bands, 0.13 eV, is well under HSE06's, 0.26, but HSE06 can overstate the gaps of such compounds, so either may be the nearer.", "The real crystal may be a metal, without these band edges.", "The magnetic cell is twice as large as the crystal's primitive cell. That folds the bands, so the next band can be the same one, brought from another wavevector."], "on_the_method": {"known_error": "We have no test on magnets or on bands as narrow as its electrons' and holes', whose masses depend strongly on the functional and the U, and whose real carriers often hop as small polarons."}}, "run_times": {"this_property": ["r²SCAN+U single point with band energies, 6 runs (82 atoms, 96 k-points, spin-polarised): from 3.2 min (bands at 36 k-points) to 9.3 min (bands at 160 k-points) on 16 vCPUs, summing to 42 min.", "BoltzTraP2, band interpolation and Boltzmann transport (82 atoms, 10 bands, 36 irreducible k-points): 3 s on 4 vCPUs (AMD EPYC).", "Together these used 11 vCPU-hours."]}}